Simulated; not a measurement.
{"series": "Capture at the levels of C_Si–O_C in 4H-SiC", "what_changes": "the charge", "about": "These values are gathered from the members' own records, and the series may have further members that aren't given here. A pair of members is compared in the methods that have both. The methods disagree on it if two put it in opposite orders, each by more than any stated margin, and it's otherwise too close to tell if one is within that margin. Signs are counted likewise. A percentage is null where the mean size is within the margin. Agreement between methods doesn't show that they're right.", "quantities": [{"quantity": "the level above the valence band, in eV", "methods_and_checks": ["DFT, in supercells of 120 to 224 sites, with the screened hybrid HSE06, r²SCAN with 1/ε∞ of exact exchange (DD-r²SCAN), the middle-range hybrid HISS and plain r²SCAN. Each has its own band edges and its own curves, along the line between the two charges' minima. A small v is a vacancy. HSE06's levels passed their lab check, missing 55 measured ones, mostly in Si, Ge and GaN, by 0.13 eV on average (10% of the gap), while HISS's and r²SCAN's failed it. HSE06's differences within a host missed by 0.14 eV, nearly their own mean size, its only three in oxides were about 0.4 eV too shallow, and no gate oxide or silicon nitride was checked."], "members": [{"member": "(+2/+1)", "note": "It lies on the hexagonal site of C and the quasi-cubic site of Si.", "HSE06": 1.34, "DD-r²SCAN": 1.38, "HISS": 1.52, "r²SCAN": 0.94}, {"member": "(+1/0)", "note": "It lies on the hexagonal site of C and the quasi-cubic site of Si.", "HSE06": 2.53, "DD-r²SCAN": 2.77, "HISS": 2.98, "r²SCAN": 2.16}], "agreement": {"margin": 0.03, "all methods": {"on_each_member's_sign": {"disagree": 0}, "on_each_pair's_order": {"disagree": 0}}, "DD-r²SCAN against HSE06": {"on_each_member's_sign": {"disagree": 0}, "on_each_pair's_order": {"disagree": 0}, "mean_difference": 0.14, "mean_absolute_difference_as_percent_of_the_mean_size": 7.2, "mean_absolute_difference_in_changes_between_members_as_percent_of_their_mean_size": 16.8}, "HISS against HSE06": {"on_each_member's_sign": {"disagree": 0}, "on_each_pair's_order": {"disagree": 0}, "mean_difference": 0.315, "mean_absolute_difference_as_percent_of_the_mean_size": 16.3, "mean_absolute_difference_in_changes_between_members_as_percent_of_their_mean_size": 22.7}, "r²SCAN against HSE06": {"on_each_member's_sign": {"disagree": 0}, "on_each_pair's_order": {"disagree": 0}, "mean_difference": -0.385, "mean_absolute_difference_as_percent_of_the_mean_size": 19.9, "mean_absolute_difference_in_changes_between_members_as_percent_of_their_mean_size": 2.5}}}, {"quantity": "the mean of the two charges' relaxation energies, in eV", "methods_and_checks": ["DFT, in supercells of 120 to 224 sites, with the screened hybrid HSE06, r²SCAN with 1/ε∞ of exact exchange (DD-r²SCAN), the middle-range hybrid HISS and plain r²SCAN. Each has its own band edges and its own curves, along the line between the two charges' minima. A small v is a vacancy. These missed their lab check: 20 in HSE06, mostly in GaN, were too large by 0.17 eV on average (53% of their mean), as an offset and not a factor, though changes within a host were good to 28%."], "members": [{"member": "(+2/+1)", "note": "It lies on the hexagonal site of C and the quasi-cubic site of Si.", "HSE06": 0.38, "DD-r²SCAN": 0.4, "HISS": 0.43, "r²SCAN": 0.36}, {"member": "(+1/0)", "note": "It lies on the hexagonal site of C and the quasi-cubic site of Si.", "HSE06": 0.48, "DD-r²SCAN": 0.55, "HISS": 0.62, "r²SCAN": 0.43}], "agreement": {"margin": 0.03, "all methods": {"on_each_member's_sign": {"disagree": 0}, "on_each_pair's_order": {"disagree": 0}}, "DD-r²SCAN against HSE06": {"on_each_member's_sign": {"disagree": 0}, "on_each_pair's_order": {"disagree": 0}, "mean_difference": 0.045, "mean_absolute_difference_as_percent_of_the_mean_size": 10.5, "mean_absolute_difference_in_changes_between_members_as_percent_of_their_mean_size": 50.0}, "HISS against HSE06": {"on_each_member's_sign": {"disagree": 0}, "on_each_pair's_order": {"disagree": 0}, "mean_difference": 0.095, "mean_absolute_difference_as_percent_of_the_mean_size": 22.1, "mean_absolute_difference_in_changes_between_members_as_percent_of_their_mean_size": 90.0}, "r²SCAN against HSE06": {"on_each_member's_sign": {"disagree": 0}, "on_each_pair's_order": {"disagree": 0}, "mean_difference": -0.035, "mean_absolute_difference_as_percent_of_the_mean_size": 8.1, "mean_absolute_difference_in_changes_between_members_as_percent_of_their_mean_size": 30.0}}}, {"quantity": "the classical barrier to capturing an electron, in eV, where the level is in the gap and the curves give one under 2.5", "methods_and_checks": ["DFT, in supercells of 120 to 224 sites, with the screened hybrid HSE06, r²SCAN with 1/ε∞ of exact exchange (DD-r²SCAN), the middle-range hybrid HISS and plain r²SCAN. Each has its own band edges and its own curves, along the line between the two charges' minima. A small v is a vacancy. These missed their lab check: half of 16 in HSE06 were 0.12 to 2.3 eV where the measured activation energy is under 0.09, so a high one doesn't show that the real capture is slow."], "members": [{"member": "(+2/+1)", "note": "It lies on the hexagonal site of C and the quasi-cubic site of Si. DD-r²SCAN's rests on an extended curve."}, {"member": "(+1/0)", "note": "It lies on the hexagonal site of C and the quasi-cubic site of Si.", "r²SCAN": 0.04}]}, {"quantity": "the classical barrier to capturing a hole, in eV, where the level is in the gap and the curves give one under 2.5", "methods_and_checks": ["DFT, in supercells of 120 to 224 sites, with the screened hybrid HSE06, r²SCAN with 1/ε∞ of exact exchange (DD-r²SCAN), the middle-range hybrid HISS and plain r²SCAN. Each has its own band edges and its own curves, along the line between the two charges' minima. A small v is a vacancy. These missed their lab check: half of 16 in HSE06 were 0.12 to 2.3 eV where the measured activation energy is under 0.09, so a high one doesn't show that the real capture is slow."], "members": [{"member": "(+2/+1)", "note": "It lies on the hexagonal site of C and the quasi-cubic site of Si."}, {"member": "(+1/0)", "note": "It lies on the hexagonal site of C and the quasi-cubic site of Si. HSE06's and DD-r²SCAN's rest on an extended curve."}]}]}